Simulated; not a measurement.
{"formula": "V5Mn", "space_group": "C2/m", "property": "plasma frequency and Fermi velocity", "method": {"name": "r²SCAN", "program": "The DFT code and BoltzTraP2 26.3.1", "known_error": "In our tests on 28 metals, its plasma frequencies missed the measured ones by 13% in the median and were mostly too high, most of all in the magnets Fe and FeSn, at 1.7 and 2.6 times the measured."}, "notes": ["BoltzTraP2 interpolated the bands from 9362 irreducible k-points. The sums over the Fermi surface are at 300 K, without spin–orbit coupling. The plasma frequency is Drude's, unscreened. All electrons are taken to have one mean free path λ, which isn't calculated. Correlations that make electrons heavier are left out.", "These are the figures of the magnetic order that is given, and can change much with that order."], "caution": "The crystal's structure or ground state is in some doubt; see the notes after the results.", "structure": {"cell": {"a": 9.44, "b": 2.93, "c": 5.915, "beta": 110.48}, "sites": [["V", "2a", 0, 0, 0], ["V", "4i", 0.3371, 0, 0.1761], ["V", "4i", 0.3371, 0, 0.6649], ["Mn", "2c", 0, 0, 0.5]], "relaxed_in": "r²SCAN", "starting_structure": "a calculated one from the Alexandria database"}, "values": {"plasma_frequency_eV": 4.81, "rms_fermi_velocity_1e5_m_per_s": 3.33, "resistivity_times_mean_free_path_1e-16_ohm_m2": 7.79, "lowest_plasma_frequency_eV": 3.82, "highest_plasma_frequency_eV": 6.01, "resistivity_times_mean_free_path_along_best_axis_1e-16_ohm_m2": 4.89, "resistivity_times_mean_free_path_along_worst_axis_1e-16_ohm_m2": 11.9}, "ground_state": {"method": "r²SCAN", "program": "dft", "energy_above_hull_meV_per_atom": 15, "magnetic_order": "antiferromagnetic", "kind_of_order_is_decided_in_this_method": false}, "notes_on_the_results": {"notes": ["The plasma frequency is 6.01 eV along b, 4.34 normal to the ab plane and 3.82 along a, with a root mean square of 4.81. On their own k-mesh, these sums have 1.02 states per eV and atom at the Fermi level.", "The resistivity times λ is 4.89 × 10⁻¹⁶ Ω m² along b, 10.3 at 5° from the normal to the ab plane and 11.9 at 5° from a, with a harmonic mean of 7.79.", "The remaining notes are on the crystal's structure and ground state.", "The magnetic order is undecided, since the lowest states are too close to rank with confidence. Only some starts reach its moments, and DFT often gives such a metal moments that the real one lacks, so this one's may not be real."]}, "run_times": {"this_property": ["r²SCAN single point with band energies, 31 runs (12 atoms, 576 k-points, spin-polarised): from 32 s (bands at 550 k-points) to 96 s (bands at 499 k-points) on 16 vCPUs (AMD EPYC), summing to 29 min.", "BoltzTraP2, band interpolation and Boltzmann transport, 4 runs (12 atoms, 28 bands): from 6 s (143 irreducible k-points) to 43 s (2,998 irreducible k-points) on 4 vCPUs (AMD EPYC), summing to 67 s.", "BoltzTraP2, band interpolation and Boltzmann transport (12 atoms, 28 bands, 9,362 irreducible k-points): 5.5 min on 32 vCPUs (AMD EPYC).", "Together these used 11 vCPU-hours."]}}